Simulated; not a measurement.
{"formula": "LaMnSe3", "space_group": "Pnma", "property": "relaxed structure and formation energy", "method": {"name": "r²SCAN", "program": "dft", "known_error": "On magnetic metals in our tests, it missed measured formation enthalpies by 0.08 eV per atom and volumes by 2% on average. Its competing phases and elements may have used any of our builds. Put on one zero, their energies agreed within 0.13 meV per atom in nine of ten, but about one magnetic run in fifty ended in another state."}, "notes": ["A learned potential took the relaxation's first steps, and DFT finished it. No distortion of lower symmetry was looked for, except any that an order of spins or orbitals brings, so the crystal may be unstable against one.", "The hull is built from a list of measured and predicted phases of these elements, in the same method. Most of those were relaxed by a learned potential and then loosely by DFT, which in a few left the potential's cell as it was.", "In our tests the cohesive energies of 22 transition metals missed by 0.4 eV per atom on average, and a compound carries its elements' errors in proportion.", "The states at the Fermi level are averaged over about 0.1 eV.", "A label such as Se1 counts that element's sites, in the structure's order.", "Our list of phases has no other structure of this formula, so none was compared.", "Without a U, r²SCAN can turn an insulating sulfide or selenide with moments into a metal, as r²SCAN did GaV₄S₈ in our tests, though most such metals had no gap in HSE06 either.", "r²SCAN can give a metal moments that are too large, or that the real one lacks, and can choose the wrong order."], "values": {"formation_energy_eV_per_atom": -1.546, "energy_above_hull_meV_per_atom": 42, "cohesive_energy_eV_per_atom": 4.49, "band_gap_eV": 0.0, "states_at_fermi_level_per_eV_per_atom": 0.31, "unenhanced_sommerfeld_coefficient_mJ_per_K2_per_mol_of_atoms": 0.74, "density_g_per_cm3": 6.16, "volume_Å3_per_atom": 23.23, "magnetic_order": "ferromagnetic", "kind_of_order_is_decided_in_this_method": true, "net_moment_μB_per_formula_unit": 4.0, "dimensions_of_bonding": 3, "is_polar": false, "nearest_neighbours_Å": {"Mn–Se": 2.53, "La–Se": 3.11}, "neighbours": {"La": "9 Se at 3.11 to 3.28 Å", "Mn": "6 Se at 2.53 to 2.68 Å [MnSe₆ octahedron, angles 80 to 102°]", "Se1": "1 Mn at 2.53 Å and 4 La (2 at 3.13 and 2 at 3.17 Å)", "Se2": "2 Mn at 2.68 Å (99° apart) and 3 La (2 at 3.11 and 1 at 3.19 Å)", "Se3": "3 Mn (1 at 2.56 and 2 at 2.63 Å) and 2 La at 3.17 and 3.28 Å"}, "shortest_distances_of_other_pairs_Å": {"Mn–Mn": 3.63, "La–Mn": 3.72}, "lowest_mixture_of_other_formulas": [{"formula": "LaSe2", "space_group": "P2_1/c", "share_of_atoms": 0.6, "formation_energy_eV_per_atom": -2.02, "structure_is_from": "the Materials Project"}, {"formula": "MnSe", "space_group": "F-43m", "share_of_atoms": 0.4, "formation_energy_eV_per_atom": -0.94, "structure_is_from": "the Materials Project"}], "energy_above_that_mixture_meV_per_atom": 42}, "structure": {"cell": {"a": 8.207, "b": 4.077, "c": 13.888}, "sites": [["La", "4c", 0.095, 0.25, 0.1712], ["Mn", "4c", 0.3411, 0.25, 0.946], ["Se", "4c", 0.1917, 0.25, 0.7863], ["Se", "4c", 0.3461, 0.25, 0.5055], ["Se", "4c", 0.4808, 0.25, 0.1105]], "relaxed_in": "r²SCAN", "before_relaxation": {"source": "a calculated one from the Open Quantum Materials Database", "space_group": "Pnma", "cell": {"a": 8.187, "b": 4.049, "c": 13.844}, "sites": [["La", "4c", 0.0961, 0.25, 0.1715], ["Mn", "4c", 0.3393, 0.25, 0.9465], ["Se", "4c", 0.1901, 0.25, 0.7861], ["Se", "4c", 0.3467, 0.25, 0.5043], ["Se", "4c", 0.4834, 0.25, 0.1101]]}}, "notes_on_the_results": {"notes": ["Through its 9 Se, La shares faces with 4 La and 1 Mn, edges with 2 La and 4 Mn, and corners with 4 La and 5 Mn. Through its 6 Se, Mn shares a face with 1 La, edges with 4 La and 4 Mn, and corners with 5 La.", "The formation energy is relative to double hcp La, antiferromagnetic δ-Mn (lower in r²SCAN than its usual form) and trigonal Se.", "The MnSe in the mixture lies 40 meV per atom below its usual form, which is in space group Fm-3m (COD 1541251).", "The relaxed crystal is itself among the listed phases, one built by analogy with a form of LaCrSe₃."]}, "run_times": {"relaxation_and_ground_state": ["The learned potential PET-OMat, first guess at the structure, which DFT may not use (20 atoms): 13 s on 4 vCPUs (AMD EPYC).", "r²SCAN single point (20 atoms, 24 k-points, spin-polarised): 24 s on 4 vCPUs (AMD EPYC).", "r²SCAN single point, 18 runs (spin-polarised): from 18 s (20 atoms, 120 k-points, light settings) to 87 s (80 atoms, 32 k-points, light settings) on 16 vCPUs (AMD EPYC), summing to 10 min.", "r²SCAN relaxation, 4 runs (spin-polarised): from 42 s (20 atoms, 84 k-points, 6 steps) to 3.0 min (40 atoms, 48 k-points, 9 steps) on 16 vCPUs (AMD EPYC), summing to 8.3 min.", "r²SCAN single point with band energies, 2 runs (20 atoms, 210 k-points, spin-polarised): 38 s (bands at 4 k-points) and 83 s (bands at 112 k-points) on 16 vCPUs (AMD EPYC).", "Together these used 5.6 vCPU-hours."]}}